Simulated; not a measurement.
{"formula": "RbAcGeO4", "space_group": "P2_1/m", "property": "effective masses", "method": {"name": "r²SCAN without spin–orbit coupling or phonons, as the bare bands' conductivity masses, averaged over each edge's carriers at 300 K", "program": "The DFT code and BoltzTraP2 26.3.1", "known_error": "In our tests against HSE06 with spin–orbit coupling, r²SCAN's mean masses were 8% off for the electrons of 12 semiconductors and 13% off for the holes of nine, which were mostly too light."}, "notes": ["A carrier's mass is the harmonic mean over directions.", "The distance to the next band is the least at one k-point, among the states within 0.1 eV of the edge.", "Values are capped at 50 mₑ. A heavier mass is only rough, and the interpolation's noise can make it far too light.", "The remaining notes are on the crystal's structure and ground state.", "The gap in r²SCAN is typically 20 to 30% too narrow, by our tests."], "structure": {"cell": {"a": 6.201, "b": 5.841, "c": 7.752, "beta": 104.26}, "sites": [["Rb", "2e", 0.1997, 0.25, 0.4252], ["Ac", "2e", 0.2681, 0.25, 0.941], ["Ge", "2e", 0.7388, 0.25, 0.8245], ["O", "2e", 0.9081, 0.25, 0.0465], ["O", "2e", 0.9213, 0.25, 0.6852], ["O", "4f", 0.4439, 0.515, 0.1919]], "relaxed_in": "r²SCAN", "starting_structure": "a calculated one from the Alexandria database"}, "values": {"electron_mass_mₑ": 0.43, "electron_masses_by_direction_mₑ": {"at 12° from the normal to the ab plane": 0.44, "across that direction": 0.43}, "electron_density_of_states_mass_mₑ": 0.43, "effective_density_of_conduction_states_at_300_K_per_cm3": 7e+18, "conduction_bottom_at": "Γ", "distance_to_the_next_conduction_band_eV": 1.85, "hole_mass_mₑ": 2.5, "hole_masses_by_direction_mₑ": {"along b": 0.95, "at 2° from a": 6.7, "at 2° from the normal to the ab plane": "over 50"}, "hole_density_of_states_mass_mₑ": 4.9, "effective_density_of_valence_states_at_300_K_per_cm3": 2.8e+20, "valence_top_at": "Γ", "distance_to_the_next_valence_band_eV": 0.09}, "ground_state": {"method": "r²SCAN", "program": "dft", "energy_above_hull_meV_per_atom": 49, "magnetic_order": "none"}, "notes_on_the_results": {"notes": ["Holes, whose edge lies at Γ: 0.95 mₑ along b, 6.67 at 2° from a and 120 at 2° from the normal to the ab plane, with a harmonic mean of 2.47. Their density-of-states mass, with all bands and valleys, is 4.94 mₑ. At the edge's own wavevector, the next band lies 0.25 eV lower. Among the states within 0.1 eV of the edge, that vertical distance falls to about 0.09 eV."]}, "run_times": {"this_property": ["r²SCAN single point with band energies, 5 runs (14 atoms, 36 k-points): from 11 s (bands at 63 k-points) to 61 s (bands at 320 k-points) on 16 vCPUs (Intel Xeon), summing to 3.2 min.", "r²SCAN single point with band energies (14 atoms, 36 k-points, bands at 46 k-points): 49 s on 4 vCPUs (Intel Xeon).", "BoltzTraP2, band interpolation and Boltzmann transport (14 atoms, 6 bands, 622 irreducible k-points): 25 s on 4 vCPUs (AMD EPYC).", "Together these used 56 vCPU-minutes."]}}